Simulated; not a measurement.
{"formula": "Rb2Pd2US4", "space_group": "C2/m", "property": "orbital make-up of the electronic states", "method": {"name": "r²SCAN, with Löwdin's projections of the states", "program": "our DFT code", "known_error": "In our tests on 61 crystals, our DFT code and VASP agreed within 0.05 eV on a centre and 1 point on a share nine times in ten, but another choice of orbitals often changes a share by 10 to 60% of itself, and typically moves a centre by 0.1 eV, or by 0.3 for an early metal's d and 0.7 for a metal's p."}, "notes": ["Our DFT code projects the states on free atoms' orbitals, made orthogonal by Löwdin's method, and our own script averages over energy, so counts and shares are approximate.", "A shell's centre is the mean energy of the middle 80% of its filled states, over all its element's atoms, and its marks are the means around their 10% and 90% points. Its count includes its share of the bonds, so a formally empty shell has one too.", "Energies are from the Fermi level, and states are counted down to −12 eV, or −17 for Rb 4p, U 6d and S 3p. A shell may have gaps between its marks, so its centre is a mean and needn't be a level. Weight in a distant band can pull a mark far out, and the centre too.", "In reality the 5f states of U are much changed by spin–orbit coupling and by correlation, which are left out, so their figures are only a rough guide.", "Densities of states are of both spins, and are converged to about 5%, except beside narrow peaks and in dips. Those at the Fermi level are averaged over about 0.1 eV, so beside a steep edge they take in its tail.", "The empty d shell of Rb isn't projected on, though those of Ca, Sr and Ba are. So the other atoms' figures take in part of that weight, and can read up to about a fifth higher than they would beside one of those three.", "The rest of the states lies in shells that aren't named, such as most elements' outer s, or in no orbital, as between the atoms. Most metals' empty p shells aren't projected on, so their neighbours' counts and shares take in part of that weight.", "The d shell of U is wide enough to take in part of the neighbours' states, so its weight in the filled states and at the Fermi level can be too high.", "These states are calculated without spin–orbit coupling, which would split Rb 4p.", "The remaining notes are on the crystal's structure and ground state.", "A partly filled 5f shell has several states in r²SCAN, and a calculation can end in one that is up to 0.1 eV per atom above the lowest, with another gap and another ranking of the magnetic orders. In our tests, r²SCAN's volumes for metals with moments on uranium ran from 4% too small to 7% too large.", "DFT can miss strong correlation in the 5f bands of uranium, so the real states at the Fermi level may be quite different.", "r²SCAN can give a metal moments that are too large, or that the real one lacks, and can choose the wrong order."], "caution": "The crystal's structure or ground state is in some doubt; see the notes after the results.", "structure": {"cell": {"a": 14.662, "b": 4.013, "c": 7.833, "beta": 109.26}, "sites": [["Rb", "4i", 0.1355, 0, 0.5692], ["Pd", "4i", 0.3127, 0, -0.0102], ["U", "2a", 0, 0, 0], ["S", "4i", 0.188, 0, 0.1755], ["S", "4i", 0.4836, 0, 0.2216]], "relaxed_in": "r²SCAN", "starting_structure": "a calculated one from the Alexandria database"}, "values": {"filled_shells": {"Rb 4p": {"electrons_per_atom": 6.0, "centre_eV": -11.81, "lower_mark_eV": -12.2, "upper_mark_eV": -11.7}, "Pd 4d": {"electrons_per_atom": 9.2, "centre_eV": -2.57, "lower_mark_eV": -4.9, "upper_mark_eV": -0.7}, "U 6d": {"electrons_per_atom": 2.6, "centre_eV": null, "lower_mark_eV": null, "upper_mark_eV": -1.5}, "U 5f": {"electrons_per_atom": 2.9, "centre_eV": -1.31, "lower_mark_eV": -3.4, "upper_mark_eV": -0.5}, "S 3p": {"electrons_per_atom": 4.6, "centre_eV": -3.61, "lower_mark_eV": -5.2, "upper_mark_eV": -1.1}}, "states_at_the_fermi_level_per_eV_per_atom": 0.22, "mean_states_per_eV_per_atom_in_ranges_from_the_fermi_level": {"−1.5 to 0 eV": 0.67, "−0.3 to 0 eV": 0.41, "0 to 0.3 eV": 0.43, "0 to 1.5 eV": 0.75}, "shares_at_the_fermi_level_percent": {"Pd 4d": 38, "S 3p": 29, "U 5f": 25, "U 6d": 3, "the rest": 5}, "states_at_the_fermi_level_per_eV_per_atom_of_its_element": {"Pd 4d": 0.37, "U 6d": 0.067, "U 5f": 0.5, "S 3p": 0.14}}, "ground_state": {"method": "r²SCAN", "program": "our DFT code", "energy_above_hull_meV_per_atom": 40, "magnetic_order": "antiferromagnetic"}, "notes_on_the_results": {"notes": ["Part of U 6d lies far down, among the s bands, which pull its lower mark down to −13.4 eV, and can pull its centre too, which comes out at −5.18 eV, so neither is given as a value.", "Within 1.5 eV of the Fermi level the density of states, per eV and atom and averaged over about 0.1 eV, is highest (1.65) at +1.20 eV. It stays above half of that from +0.88 to +1.38 eV. Within 1.5 eV of the Fermi level it is lowest (0.20) at +0.75 eV.", "The remaining notes are on the crystal's structure and ground state.", "The ground state's moments on uranium are the spins alone, without the orbital moments that spin–orbit coupling brings. The real moments on uranium, and their order, may be quite different, and in many such metals they vanish.", "Spin–orbit coupling takes the ground state's density of states at the Fermi level from 0.22 to 0.33 per eV per atom."]}, "run_times": {"this_property": ["Our DFT code, r²SCAN single point with density of states (18 atoms, 5×5×5 k-mesh, 900-point k-mesh for the density of states, spin-polarised): 11 min on 16 vCPUs (Intel Xeon)."]}}